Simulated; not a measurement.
{"formula": "ZnAl5", "space_group": "Cmmm", "property": "relaxed structure and formation energy", "method": {"name": "r²SCAN", "program": "dft", "known_error": "On alloys and other crystals with few anions or none in our tests, it missed measured formation enthalpies by 0.05 eV per atom and volumes by 1.5% on average. Its competing phases and elements may have used any of our builds. Put on one zero, their energies agreed within 0.13 meV per atom in nine of ten, but about one magnetic run in fifty ended in another state."}, "notes": ["A learned potential took the relaxation's first steps, and DFT finished it. No distortion of lower symmetry was looked for, except any that an order of spins or orbitals brings, so the crystal may be unstable against one.", "The hull is built from a list of measured and predicted phases of these elements, in the same method. Most of those were relaxed by a learned potential and then loosely by DFT, which in a few left the potential's cell as it was.", "The states at the Fermi level are averaged over about 0.1 eV.", "A label such as Al1 counts that element's sites, in the structure's order.", "The formation energy is relative to hcp Zn and fcc Al."], "values": {"formation_energy_eV_per_atom": 0.027, "energy_above_hull_meV_per_atom": 27, "cohesive_energy_eV_per_atom": 3.21, "band_gap_eV": 0.0, "states_at_fermi_level_per_eV_per_atom": 0.3, "unenhanced_sommerfeld_coefficient_mJ_per_K2_per_mol_of_atoms": 0.71, "density_g_per_cm3": 3.52, "volume_Å3_per_atom": 15.73, "magnetic_order": "none", "dimensions_of_bonding": 3, "is_polar": false, "nearest_neighbours_Å": {"Al–Al": 2.8, "Zn–Al": 2.8}, "neighbours": {"Zn": "12 Al (8 at 2.80 and 4 at 2.82 Å) [cuboctahedron]", "Al1": "8 Al at 2.80 Å and 4 Zn at 2.82 Å [cuboctahedron]", "Al2": "10 Al (2 at 2.80, 6 at 2.82 and 2 at 2.83 Å) and 2 Zn at 2.80 Å [cuboctahedron]", "Al3": "2 Zn at 2.80 Å and 10 Al (2 at 2.80 and 8 at 2.82 Å) [cuboctahedron]"}, "shortest_distances_of_other_pairs_Å": {"Zn–Zn": 3.98}, "lowest_mixture_of_other_formulas": [{"formula": "Al", "share_of_atoms": 0.833}, {"formula": "Zn", "share_of_atoms": 0.167}], "energy_above_that_mixture_meV_per_atom": 27}, "structure": {"cell": {"a": 3.988, "b": 11.877, "c": 3.985}, "sites": [["Zn", "2a", 0, 0, 0], ["Al", "2c", 0.5, 0, 0.5], ["Al", "4i", 0, 0.3343, 0], ["Al", "4j", 0, 0.1659, 0.5]], "relaxed_in": "r²SCAN", "before_relaxation": {"source": "a calculated one from the Alexandria database", "space_group": "Cmmm", "cell": {"a": 4.011, "b": 11.801, "c": 4.142}, "sites": [["Zn", "2a", 0, 0, 0], ["Al", "2c", 0.5, 0, 0.5], ["Al", "4i", 0, 0.3346, 0], ["Al", "4j", 0, 0.1668, 0.5]]}}, "notes_on_the_results": {"notes": ["Another structure of this formula, one from Alexandria in space group P4/mmm, lies 11 meV per atom below the crystal. That structure has a formation energy of 0.016 eV per atom and 15.7 Å³ per atom, and is listed with 6 atoms in its primitive cell. On its own mesh of k-points, that structure's gap is zero in r²SCAN.", "No moments survive from a start with parallel spins."]}, "run_times": {"relaxation_and_ground_state": ["The learned potential PET-MAD, first guess at the structure, which DFT may not use (6 atoms): 13 s on 4 vCPUs (AMD EPYC).", "r²SCAN single point, 4 runs (6 atoms): from 6 s (120 k-points, spin-polarised) to 19 s (972 k-points) on 4 vCPUs (Intel Xeon), summing to 44 s.", "r²SCAN relaxation (6 atoms, 400 k-points, 6 steps): 29 s on 4 vCPUs (Intel Xeon).", "r²SCAN relaxation (6 atoms, 972 k-points, 6 steps): 13 s on 16 vCPUs (Intel Xeon).", "r²SCAN single point with band energies (6 atoms, 480 k-points, bands at 358 k-points): 9 s on 16 vCPUs (Intel Xeon).", "Together these used 12 vCPU-minutes."]}}